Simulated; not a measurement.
{"formula": "NiSb3(PO4)6", "space_group": "R3", "property": "band gap and magnetic moments under pressure", "method": {"name": "r²SCAN+U (U = 2.4 eV on Ni), from cells of slightly less and more volume with the shape and atoms relaxed, at 0 K", "program": "dft", "known_error": "In our tests of r²SCAN on nine mostly stiff crystals without moments, the gap's dE/d ln V was on average 1.0 eV from the measured one and its dE/dP 7 meV per GPa, though a soft crystal's error per GPa can be many times that, and those tests say nothing of a magnet's slopes."}, "notes": ["The slopes leave out spin–orbit coupling, which can change them.", "The remaining notes are on the crystal's structure and ground state.", "In our tests on oxides, the gap in r²SCAN with a U missed measured ones by 0.5 eV on average, and was about as often too wide as too narrow.", "r²SCAN+U can choose the wrong magnetic order, or give one to a crystal that really has none."], "caution": "Some of these results are doubtful; see the notes after them.", "structure": {"cell": {"a": 8.273, "c": 22.217}, "sites": [["Ni", "3a", 0, 0, -0.0009], ["Sb", "3a", 0, 0, 0.2092], ["Sb", "3a", 0, 0, 0.4945], ["Sb", "3a", 0, 0, 0.7034], ["P", "9b", 0.0025, 0.7127, 0.6033], ["P", "9b", 0.004, 0.2848, 0.0994], ["O", "9b", 0.0001, 0.8028, 0.5426], ["O", "9b", 0.0334, 0.2027, 0.4418], ["O", "9b", 0.0835, 0.2213, 0.7537], ["O", "9b", 0.0855, 0.2201, 0.0515], ["O", "9b", 0.1429, 0.4612, 0.8279], ["O", "9b", 0.1647, 0.6969, 0.9301], ["O", "9b", 0.1968, 0.7565, 0.6176], ["O", "9b", 0.1976, 0.7532, 0.319]], "relaxed_in": "r²SCAN+U (U = 2.4 eV on Ni)", "starting_structure": "a calculated one from the Alexandria database"}, "values": {"gap_slope_with_pressure_meV_per_GPa": null, "gap_slope_with_log_volume_eV": null, "least_direct_gap_slope_with_log_volume_eV": null, "log_moment_slope_with_log_volume": 0.02, "hydrostatic_bulk_modulus_GPa": 72.4}, "ground_state": {"method": "r²SCAN+U", "program": "dft", "energy_above_hull_meV_per_atom": 13, "band_gap_eV": 1.05, "band_gap_with_spin_orbit_eV": 1.04, "magnetic_order": "ferromagnetic", "kind_of_order_is_decided_in_this_method": false}, "notes_on_the_results": {"notes": ["With 2% less and more volume (steps of 0.02 in ln V), and the shape and atoms relaxed, in the same magnetic order, the pressure changes by +1.49 and −1.41 GPa, which is a bulk modulus of 72.4 GPa. Each 1% of volume changes a by 0.36% and c by 0.29%.", "The r²SCAN+U gap changes by +50 meV when squeezed and by −81 meV when stretched. Those make no single slope. The squeezed side alone gives a dE/d ln V of −2.51 eV and the stretched side −4.07, and neither counts as a result.", "The least direct gap changes by +74 meV when squeezed and by −84 meV when stretched. Those make no single slope. The squeezed side alone gives a dE/d ln V of −3.72 eV and the stretched side −4.22, and neither counts as a result.", "The integral of the spin density's size, which is 0.09 μB per atom, changes by −0.03% when squeezed and by +0.03% when stretched, so d ln m/d ln V is 0.02. The net moment doesn't change.", "The remaining notes are on the crystal's structure and ground state.", "The magnetic order is undecided, since the lowest states are too close to rank with confidence. The spins lie 8.3 Å or more apart and hardly couple, so they would be paramagnetic at all but the lowest temperatures."]}, "run_times": {"this_property": ["r²SCAN+U relaxation in a fixed cell, 5 runs (34 atoms, 98 k-points, spin-polarised): from 62 s (2 steps) to 2.0 min (6 steps) on 16 vCPUs (AMD EPYC), summing to 7.5 min.", "r²SCAN+U single point with band energies, 3 runs (34 atoms, 98 k-points, spin-polarised): from 52 s to 59 s (both of those: bands at 32 k-points) on 16 vCPUs (AMD EPYC), summing to 2.7 min.", "Together these used 2.7 vCPU-hours."]}}